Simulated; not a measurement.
{"formula": "Sr3Ca3As4P2", "space_group": "P-62m", "property": "orbital make-up of the electronic states", "method": {"name": "r²SCAN+rVV10, with Löwdin's projections of the states", "program": "our DFT code", "known_error": "In our tests on 61 crystals, our DFT code and VASP agreed within 0.05 eV on a centre and 1 point on a share nine times in ten, but another choice of orbitals often changes a share by 10 to 60% of itself, and typically moves a centre by 0.1 eV, or by 0.3 for an early metal's d and 0.7 for a metal's p."}, "notes": ["Our DFT code projects the states on free atoms' orbitals, made orthogonal by Löwdin's method, and our own script averages over energy, so counts and shares are approximate.", "A shell's centre is the mean energy of the middle 80% of its filled states, over all its element's atoms, and its marks are the means around their 10% and 90% points. Its count includes its share of the bonds, so a formally empty shell has one too.", "Energies are from the valence-band top, and states are counted down to −17 eV. A shell may have gaps between its marks, so its centre is a mean and needn't be a level. Weight in a distant band can pull a mark far out, and the centre too.", "The shares of the highest filled and the lowest empty state are means over any states that are degenerate with them. Those within 0.3 eV can differ, since a flatter band nearby can outweigh that state.", "The rest of the states lies in shells that aren't named, such as most elements' outer s, or in no orbital, as between the atoms. Most metals' empty p shells aren't projected on, so their neighbours' counts and shares take in part of that weight.", "The empty d shells of Sr and Ca are projected on for the shares, and not for the counts.", "The d shells of Sr and Ca are wide enough to take in part of the neighbours' states, so their weight in the filled states can be too high."], "caution": "The crystal's structure or ground state is in some doubt; see the notes after the results.", "structure": {"cell": {"a": 7.951, "c": 6.034}, "sites": [["Sr", "3f", 0.3527, 0, 0], ["Ca", "3g", 0.6948, 0, 0.5], ["As", "4h", "1/3", "2/3", 0.2945], ["P", "2e", 0, 0, 0.1931]], "relaxed_in": "r²SCAN+rVV10", "starting_structure": "a calculated one from the Open Quantum Materials Database"}, "values": {"filled_shells": {"As 4s": {"electrons_per_atom": 1.7, "centre_eV": -10.29, "lower_mark_eV": -11.8, "upper_mark_eV": -7.9}, "As 4p": {"electrons_per_atom": 4.5, "centre_eV": -2.18, "lower_mark_eV": -4.1, "upper_mark_eV": -0.7}, "P 3p": {"electrons_per_atom": 4.5, "centre_eV": -2.38, "lower_mark_eV": -4.5, "upper_mark_eV": -1.0}}, "shares_within_0.3_eV_of_the_valence_band_top_percent": {"As 4p": 58, "P 3p": 20, "Sr 4d": 11, "Ca 3d": 10, "the rest": 2}, "shares_within_0.3_eV_of_the_conduction_band_bottom_percent": {"As 4p": 44, "Sr 4d": 33, "As 4s": 14, "Ca 3d": 4, "P 3p": 1, "the rest": 5}, "shares_of_the_highest_filled_state_percent": {"As 4p": 60, "P 3p": 22, "Ca 3d": 9, "Sr 4d": 8, "the rest": 1}, "shares_of_the_lowest_empty_state_percent": {"As 4p": 39, "Sr 4d": 34, "As 4s": 17, "Ca 3d": 2, "the rest": 7}}, "ground_state": {"method": "r²SCAN+rVV10", "program": "our DFT code", "energy_above_hull_meV_per_atom": 18, "magnetic_order": "none"}, "notes_on_the_results": {"notes": ["The remaining notes are on the crystal's structure and ground state.", "In r²SCAN+rVV10, a gap as narrow as this crystal's is often half the real one, or less."]}, "run_times": {"this_property": ["Our DFT code, r²SCAN+rVV10 single point with density of states, 2 runs (12 atoms, 5×5×5 k-mesh, 576-point k-mesh for the density of states): 23 to 29 s each on 16 vCPUs (AMD EPYC).", "Of these, the runs added for the analysis of the shells (methods run: r²SCAN+rVV10) used 6.1 vCPU-minutes.", "Of these, the runs added for the analysis of the band edges (methods run: r²SCAN+rVV10) used 7.7 vCPU-minutes.", "A calculation may also rest on runs that weren't added for it."]}}